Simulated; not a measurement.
{"formula": "Cs3HoEr2Te6", "space_group": "C2/m", "property": "relaxed structure and formation energy", "method": {"name": "r²SCAN+rVV10", "program": "our DFT code"}, "notes": ["A learned potential took the relaxation's first steps, and DFT finished it. No distortion of lower symmetry was looked for, except any that an order of spins or orbitals brings, so the crystal may be unstable against one.", "The values with spin–orbit coupling rest on a further run, with no atom moved. All the others leave it out. In our tests on six compounds, our DFT code and VASP differed by 0.01 eV per atom on average in the coupling's effect on the formation energy.", "The hull is built from a list of measured and predicted phases of these elements, in the same method. Most of those were relaxed by a learned potential and then loosely by DFT, which in a few left the potential's cell as it was.", "A label such as Cs1 counts that element's sites, in the structure's order.", "The formation energy is relative to bcc Cs, hcp Ho (taken without spin, though weak 5d moments would lower that metal by about 20 meV per atom in r²SCAN with 4f frozen), hcp Er (taken without spin, though weak 5d moments would lower that metal by about 20 meV per atom in r²SCAN with 4f frozen) and trigonal Te.", "Our list of phases has no other structure of this formula, so none was compared.", "Ho and Er are calculated as trivalent, with their 4f electrons held in the core, so those moments and levels are left out. Their PAW files are pslibrary's, regenerated with an added f projector that was set by agreement with VASP.", "Holding 4f in the core leaves false steps in formation energy from one lanthanide to the next. The energy above the hull mostly cancels these steps. A frozen 4f shell overstates the lanthanides' contraction. In our r²SCAN tests against measured cells, insulators' volumes were typically 2% too large with Pr or Nd and 1 to 2% too small with Dy to Tm, against 0.5% too large with Y, La or Lu.", "The gap in r²SCAN+rVV10 is typically 20 to 30% too narrow, by our tests.", "With spin–orbit coupling a gap in r²SCAN+rVV10 is usually too narrow, so it needn't be nearer the real one than the gap without.", "Its values with spin–orbit coupling are our DFT code's without it, plus the changes that VASP finds in r²SCAN, since our DFT code can't add it with our PAW files that hold 4f electrons in the core."], "values": {"formation_energy_eV_per_atom": -1.645, "energy_above_hull_meV_per_atom": 0, "band_gap_eV": 1.52, "gap_is_direct": false, "least_direct_gap_eV": 2.15, "density_g_per_cm3": 6.03, "volume_Å3_per_atom": 38.16, "magnetic_order_without_4f_moments": "none", "formation_energy_with_spin_orbit_eV_per_atom": -1.631, "band_gap_with_spin_orbit_eV": 1.22, "least_direct_gap_with_spin_orbit_eV": 1.96, "dimensions_of_bonding": 3, "is_polar": false, "nearest_neighbours_Å": {"Er–Te": 3.07, "Ho–Te": 3.08, "Cs–Te": 3.76}, "neighbours": {"Cs1": "6 Te (2 at 3.76 and 4 at 3.77 Å)", "Cs2": "6 Te (4 at 3.76 and 2 at 3.77 Å)", "Ho": "6 Te at 3.08 Å [HoTe₆ octahedron, angles 87 to 93°]", "Er": "6 Te at 3.07 Å [ErTe₆ octahedron, angles 87 to 93°]", "Te1": "2 Er at 3.07 Å, 1 Ho at 3.08 Å and 3 Cs at 3.76 Å", "Te2": "2 Er at 3.07 Å, 1 Ho at 3.08 Å and 3 Cs (1 at 3.76 and 2 at 3.77 Å)"}, "lowest_mixture_of_other_formulas": [{"formula": "CsErTe2", "space_group": "R-3m", "share_of_atoms": 0.667, "formation_energy_eV_per_atom": -1.641, "structure_is_by_analogy": true}, {"formula": "CsHoTe2", "space_group": "P6_3/mmc", "share_of_atoms": 0.333, "formation_energy_eV_per_atom": -1.654, "structure_is_by_analogy": true}], "energy_above_that_mixture_meV_per_atom": 0}, "structure": {"cell": {"a": 7.73, "b": 13.389, "c": 9.215, "beta": 106.24}, "sites": [["Cs", "2a", 0, 0, 0], ["Cs", "4g", 0, 0.3337, 0], ["Ho", "2d", 0, 0.5, 0.5], ["Er", "4h", 0, 0.1667, 0.5], ["Te", "4i", 0.2289, 0, 0.6897], ["Te", "8j", 0.2305, 0.3329, 0.6899]], "relaxed_in": "r²SCAN+rVV10", "before_relaxation": {"source": "a calculated one from the Alexandria database", "space_group": "C2/m", "cell": {"a": 7.846, "b": 13.589, "c": 9.288, "beta": 106.36}, "sites": [["Cs", "2a", 0, 0, 0], ["Cs", "4g", 0, 0.3335, 0], ["Ho", "2d", 0, 0.5, 0.5], ["Er", "4h", 0, 0.1667, 0.5], ["Te", "4i", 0.2285, 0, 0.6883], ["Te", "8j", 0.2299, 0.3329, 0.6883]]}}, "notes_on_the_results": {"notes": ["Through its 6 Te, Ho shares edges with 6 Er. Through its 6 Te, Er shares edges with 3 Ho and 3 Er. That count leaves out Cs.", "No moments survive from a start with parallel spins.", "The band gap is indirect, from Γ to the zone-boundary point k = (0.5, 0.5, −0.5). The least direct gap lies at a point near k = (0.51, 0.29, −0.45). Here k is in the reciprocal axes of the conventional cell.", "In VASP's r²SCAN, the gap with spin–orbit coupling is 1.26 eV, against 1.57 eV without it. Its band edges weren't searched for again with spin–orbit coupling, so its gap with that may be too wide."], "on_the_method": {"known_error": "On compounds with a large volume per atom in our tests, it missed measured formation enthalpies by 0.06 eV per atom and volumes by 1.7% on average. Its competing phases and elements may have used any of our builds. Put on one zero, their energies agreed within 0.13 meV per atom in nine of ten, but about one magnetic run in fifty ended in another state."}}, "run_times": {"relaxation_and_ground_state": ["The learned potential PET-OMat, first guess at the structure, which DFT may not use (12 atoms): 6 s on 4 vCPUs (Intel Xeon).", "Our DFT code, r²SCAN+rVV10 single point (12 atoms, 3×3×3 k-mesh, spin-polarised): 59 s on 4 vCPUs (Intel Xeon).", "Our DFT code, r²SCAN+rVV10 relaxation, 2 runs (12 atoms): 14 s (3×3×3 k-mesh, 6 steps) and 16 s (100 k-points, 2 steps) on 16 vCPUs (Intel Xeon).", "Our DFT code, r²SCAN+rVV10 single point with band energies, 3 runs (12 atoms, 3×3×3 k-mesh): from 11 s (bands at 65 k-points) to 29 s (bands at 56 k-points) on 16 vCPUs, summing to 55 s.", "Our DFT code, r²SCAN+rVV10 single point with band energies (12 atoms, 3×3×3 k-mesh, bands at 15 k-points): 39 s on 4 vCPUs (Intel Xeon)."]}}